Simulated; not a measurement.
{"formula": "Ti8C3N", "space_group": "P6_3mc", "property": "optical response and colour of a metal", "method": {"name": "r²SCAN", "program": "dft", "known_error": "In our tests on 21 metals, its reflectance near 633 nm missed the measured one by 4 percentage points in the median, but by 19 to 28 in copper, TiN and AuAl₂, and in an earlier test by 38 in VN."}, "notes": ["The spectrum is that of independent particles, without local fields or spin–orbit coupling. The free electrons' damping isn't calculated, but taken as 0.1 eV. The transitions between bands are smeared by 0.1 eV, and their lifetimes, which would smooth peaks and dips, are left out.", "A reflectance is a flat surface's at normal incidence, and the colour is that of its mirror reflection in daylight. They and ε are means over polarisations. The film is free-standing and has that mean ε, and the sunlight is AM1.5G. The sphere is far smaller than the wavelength, and a value for a range is a mean over photon energy. The dip is the lowest clear local minimum from 390 to 750 nm, and its place is only rough.", "The lowest plasmon is taken as the first energy at which ε₁ rises through zero with an ε₂ under 2, or under 5 if that zero is sharp. The strongest peak of energy loss can lie far higher. Over 8 eV ε₁ often grazes zero, so the plasmon can be many eV wide, and another zero could have counted. Its energy hasn't been tested against measurement."], "values": {"unscreened_plasma_energy_of_free_electrons_eV": 1.76, "least_unscreened_plasma_energy_over_polarisations_eV": 1.58, "polarisation_of_plasmon_and_onset": "across c", "lowest_plasmon_eV": 17.14, "interband_onset_eV": null, "reflectance_percent": {"450 nm": 40, "550 nm": 45, "633 nm": 52, "650 nm": 53}, "permittivity_at_633_nm": {"ε1": -1.2, "ε2": 16}, "dip_in_reflectance": {"wavelength_nm": 420, "reflectance_percent": 39}, "interband_ε2": {"0.5 eV": 68, "0.75 eV": 49, "1 eV": 31, "1.25 eV": 32, "1.5 eV": 25, "2 eV": 15, "3 eV": 11, "5 eV": 9.5}, "plasmonic_quality_−ε1/ε2_at_633_nm": 0.07, "colour_CIELAB": {"L*": 74, "a*": 2, "b*": 7, "C*": 8}, "sunlight_absorbed_by_an_opaque_piece_percent": 47, "daylight_through_a_10_nm_film_percent": 33, "width_of_hyperbolic_range_eV": 0.0, "absorption_of_a_small_sphere_in_water_um2_per_um3": {"400 to 700 nm": 17, "700 to 1350 nm": 5.4}, "mean_interband_ε2_from_800_to_2500_nm": 38}, "structure": {"cell": {"a": 6.042, "c": 9.842}, "sites": [["Ti", "2a", 0, 0, 0], ["Ti", "2b", "1/3", "2/3", 0.2294], ["Ti", "6c", 0.1645, 0.8355, 0.7381], ["Ti", "6c", 0.4916, 0.5084, 0.9867], ["C", "6c", 0.1669, 0.8331, 0.1133], ["N", "2b", "1/3", "2/3", 0.8579]], "relaxed_in": "r²SCAN", "starting_structure": "a calculated one from the Alexandria database"}, "ground_state": {"method": "r²SCAN", "program": "dft", "energy_above_hull_meV_per_atom": 39, "magnetic_order": "none"}, "notes_on_the_results": {"notes": ["The free electrons' plasma energy is 1.76 eV (1.8 across c and 1.6 along c). The plasmon is given for light polarised across c, where the crystal conducts best. That polarisation's ε₁ first rises through zero at 0.17 eV, but with an ε₂ of 156 that is too damped to count as a plasmon. The lowest zero that is sharp, or has little loss, is the plasmon at 17.14 eV.", "For light polarised across c, the ε₂ of the transitions between bands is already over 1 at 0.3 eV, the lowest energy that is looked at, so no onset is given. A clear window, in which it stays under 1 just above the plasmon, is looked for only where the plasmon lies under 5 eV.", "At 633 nm, by axis, ε is −2.1 + 16i across c and 0.81 + 16i along c. Depending on the polarisation, it reflects 53% across c and 49% along c, a contrast of 4 points.", "The absorption of a small sphere of it in water has no strong, clear peak between 0.5 and 5 eV, but rises to 46 μm² per μm³ by 5 eV. The sphere's plasmon needs ε₁ near −3.5 and a small ε₂.", "From 1.37 eV to 2.17 eV, ε₁ is negative for one polarisation and positive for another, and that is the widest of several such stretches. But to count as hyperbolic it has to be larger in size than ε₂ in both, and no such range is 0.05 eV wide. Within that stretch it comes nearest at 2.08 eV, where ε is −1.2 + 14i across c and 1.2 + 14i along c."]}, "run_times": {"this_property": ["r²SCAN single point with independent-particle optics (24 atoms, 245 k-points, 178 empty bands): 83 min on 16 vCPUs (AMD EPYC)."]}}